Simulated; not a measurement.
{"material": "amorphous Si₀.₆La₀.₄O₁.₈ on monolayer WSe₂", "family": "amorphous insulators on monolayer channels", "design": {"channel": "WSe2", "host": "Si", "guest": "La", "share": 0.4, "nitrogen": 0}, "what": "one periodic stack of amorphous Si₀.₆La₀.₄O₁.₈ and monolayer WSe₂, with two interfaces", "formula": "La18W12H8O85Se24Si27", "method": "A stack is periodic, with one perfect trigonal prismatic sheet of 12 formula units between the two faces of a film of the insulator. The film was melted and quenched alone by the learned potential PET-MAD, with every mass set to 25 u, and four hydrogens on each face, which extra anions balance (two H₂O in an oxide). Restraints kept it within 21 Å, the anions apart, and each hydrogen on an anion near its face. That potential, with D3's dispersion, laid the sheet on the film and set the stack's height. Then r²SCAN+rVV10 relaxed its atoms for up to about eight steps at Γ, and r²SCAN at one other k-point lined up the sheet and the film's middle by the potentials at their atoms. The insulator's edges are medians over 6 cells of the glass alone, which PET-MAD quenched and r²SCAN relaxed. They are from PBE0 with 1/ε∞ of exact exchange, in one snapshot of PET-MAD's zero-point and 300 K vibrations. The sheet is cut from the 2H crystal, as r²SCAN+rVV10 relaxes that. Its edges are the free sheet's in HSE06, each moved as spin–orbit coupling moves r²SCAN's. The code is our DFT code, but for the crystal, the spin–orbit shifts and the glass's ε∞, which are VASP's.", "check_against_measurements": {"summary": "This method failed its check, against 20 barriers for holes by photoemission on MoS₂ and WS₂ of one or more layers. A change of insulator was 1.31 eV off (root mean square), where 0.5 was allowed and predicting no change gives 1.28. The values were 1.0 eV off, and the worst, one each of TiO₂ and ZnO, 2.5 eV. Three changes of channel on silica were 0.95 eV off, against 0.57. Six conduction edges by internal photoemission were from 0.4 eV too low to 1.4 eV too high. These figures are from before hydrogen was tethered to the anions in the melt. The channel's gap, which the barrier for electrons subtracts, is unchecked, as are the density, the permittivity and the bonds.", "properties": {}}, "caveats": ["The barriers rest on the dipoles of the film's faces, which the potential and the assumed amount of hydrogen set, and the standard errors leave that out. The potential feels no long-range field, and nothing keeps a film unpolarised. So a stack's barriers are for the film's middle, between faces whose own can differ by 2 eV. An insulator that is grown on a sheet may meet it quite differently, and its screening of the sheet's gap isn't included.", "A stack has a gap if r²SCAN gives it over 0.3 eV at its one k-point. The others are averaged in, and the mean is unsound if they are the majority.", "By our own rule, a cell is partly crystallised if its cations' strongest Bragg peak is over half a perfect crystal's. Glassy ones have 0.15 to 0.4 of it, and some lie between.", "The hybrid's gaps of these glasses can miss those of real films by about 2 eV either way. Silica's is 9.9 eV against a measured 8.9 (Afanas'ev and Stesmans, 2000).", "The quick quench leaves defects in some films, such as molecules of water, or silicon with under four anions."], "against_photoemission": "This very pair wasn't compared. In the check's SiO₂ on multilayer WSe₂, the insulator's conduction edge over the channel's valence edge is 0.41 eV below one group's measured value. This design may miss by another amount.", "this_stack": {"electron_barrier_ev": 3.376, "hole_barrier_ev": 2.215, "r2scan_gap_at_one_k_point_ev": 2.201}, "mean_of_all_stacks": {"electron_barrier_ev": 2.546, "hole_barrier_ev": 3.045, "percent_with_a_gap": 100.0}, "partly_crystallised": false, "strongest_bragg_peak_of_the_cations": 0.173, "closest_pair_across_without_hydrogen": {"atoms": "Se–O", "angstrom": 2.87}, "hydrogens_on_no_anion": 0, "oxygens_with_two_or_more_hydrogens": 1, "silicons_with_under_four_anions": 0, "quench_ps": 15.0, "structure_from_learned_potential": {"lattice_angstrom": [[11.424, 0.0, 0.0], [-5.712, 9.894, 0.0], [0.0, 0.0, 27.602]], "sites_fractional": [["W", 0.2021, 0.6988, 0.0504], ["Se", 0.871, 0.371, 0.9919], ["Se", 0.8682, 0.3652, 0.1098], ["W", 0.3659, 0.0309, 0.0491], ["Se", 0.0351, 0.6989, 0.9915], ["Se", 0.0353, 0.7007, 0.1112], ["W", 0.1998, 0.1993, 0.049], ["Se", 0.8681, 0.8654, 0.9885], ["Se", 0.8655, 0.8652, 0.1095], ["W", 0.367, 0.5323, 0.0488], ["Se", 0.0335, 0.1995, 0.9886], ["Se", 0.0333, 0.1977, 0.1097], ["W", 0.5332, 0.8651, 0.0492], ["Se", 0.2005, 0.5326, 0.9891], ["Se", 0.2023, 0.5318, 0.1101], ["W", 0.5332, 0.3664, 0.0492], ["Se", 0.1995, 0.0315, 0.9891], ["Se", 0.2009, 0.0337, 0.1094], ["W", 0.6999, 0.6993, 0.0487], ["Se", 0.367, 0.3657, 0.9884], ["Se", 0.3667, 0.3659, 0.1092], ["W", 0.8676, 0.0322, 0.0489], ["Se", 0.5331, 0.6989, 0.9884], ["Se", 0.5334, 0.6986, 0.1092], ["W", 0.7009, 0.1989, 0.0496], ["Se", 0.3659, 0.8642, 0.9892], ["Se", 0.3681, 0.8665, 0.1101], ["W", 0.8671, 0.5343, 0.0513], ["Se", 0.5338, 0.1991, 0.9894], ["Se", 0.5325, 0.1983, 0.1087], ["W", 0.0337, 0.8665, 0.05], ["Se", 0.7018, 0.532, 0.9894], ["Se", 0.6981, 0.5335, 0.1096], ["W", 0.0365, 0.3659, 0.05], ["Se", 0.7009, 0.0324, 0.989], ["Se", 0.7005, 0.0319, 0.1093], ["O", 0.1974, 0.6675, 0.3757], ["O", 0.1617, 0.0469, 0.5977], ["Si", 0.2496, 0.7764, 0.6917], ["La", 0.819, 0.1148, 0.4151], ["Si", 0.3064, 0.6554, 0.6001], ["Si", 0.8725, 0.3302, 0.3094], ["Si", 0.7997, 0.6191, 0.76], ["Si", 0.4205, 0.3815, 0.4639], ["O", 0.1444, 0.6356, 0.4666], ["O", 0.3957, 0.288, 0.2797], ["O", 0.0945, 0.1979, 0.6428], ["Si", 0.6871, 0.3826, 0.6238], ["La", 0.4292, 0.4019, 0.8262], ["O", 0.2011, 0.8793, 0.6767], ["Si", 0.7422, 0.8103, 0.3901], ["O", 0.4477, 0.7596, 0.4192], ["La", 0.506, 0.7469, 0.8287], ["O", 0.9582, 0.3048, 0.7123], ["O", 0.4503, 0.567, 0.8699], ["Si", 0.7646, 0.4615, 0.241], ["O", 0.4337, 0.3908, 0.7312], ["O", 0.5259, 0.964, 0.8703], ["O", 0.6307, 0.6486, 0.3835], ["O", 0.7802, 0.2579, 0.8947], ["O", 0.0689, 0.7873, 0.4164], ["Si", 0.1349, 0.4498, 0.2573], ["O", 0.8788, 0.1838, 0.5842], ["Si", 0.9495, 0.1855, 0.5337], ["O", 0.965, 0.7281, 0.7723], ["La", 0.029, 0.367, 0.6379], ["O", 0.7213, 0.6109, 0.81], ["Si", 0.1787, 0.1974, 0.5955], ["O", 0.1842, 0.2978, 0.804], ["O", 0.8161, 0.2014, 0.3427], ["O", 0.3989, 0.5682, 0.7708], ["Si", 0.6566, 0.5214, 0.3951], ["O", 0.3546, 0.2277, 0.4792], ["O", 0.2245, 0.4977, 0.5835], ["Si", 0.0986, 0.7104, 0.7857], ["O", 0.8179, 0.3819, 0.6461], ["O", 0.9475, 0.8827, 0.5016], ["O", 0.8399, 0.0396, 0.5087], ["Si", 0.5336, 0.4285, 0.2987], ["O", 0.5943, 0.0152, 0.775], ["O", 0.6077, 0.2738, 0.5823], ["O", 0.1514, 0.673, 0.735], ["Si", 0.8071, 0.8788, 0.5021], ["O", 0.2004, 0.2768, 0.337], ["O", 0.6924, 0.891, 0.3569], ["Si", 0.3746, 0.8848, 0.5429], ["O", 0.8555, 0.2903, 0.8019], ["O", 0.5716, 0.3062, 0.672], ["O", 0.2632, 0.1417, 0.8373], ["O", 0.6429, 0.0341, 0.6797], ["La", 0.7407, 0.2589, 0.7233], ["O", 0.6956, 0.3627, 0.1941], ["O", 0.2194, 0.37, 0.2464], ["O", 0.9784, 0.3012, 0.4945], ["O", 0.1568, 0.5713, 0.2246], ["O", 0.6207, 0.8254, 0.7343], ["La", 0.8142, 0.4449, 0.8444], ["La", 0.1052, 0.4283, 0.7688], ["Si", 0.6658, 0.7457, 0.6945], ["O", 0.3161, 0.1495, 0.69], ["O", 0.0755, 0.1574, 0.4207], ["O", 0.321, 0.8901, 0.432], ["Si", 0.4704, 0.8991, 0.4432], ["La", 0.6695, 0.9511, 0.5967], ["O", 0.4817, 0.8939, 0.502], ["O", 0.2735, 0.7236, 0.5534], ["O", 0.2327, 0.6725, 0.648], ["O", 0.0649, 0.0327, 0.7703], ["La", 0.1178, 0.739, 0.2553], ["La", 0.2023, 0.4904, 0.4965], ["O", 0.5891, 0.4147, 0.3505], ["O", 0.2043, 0.5181, 0.312], ["O", 0.2469, 0.4563, 0.6956], ["O", 0.5976, 0.0337, 0.4237], ["O", 0.693, 0.5233, 0.6142], ["O", 0.8913, 0.8376, 0.3763], ["O", 0.9792, 0.3363, 0.2679], ["O", 0.4159, 0.4831, 0.5037], ["O", 0.5227, 0.6072, 0.6822], ["O", 0.5053, 0.2211, 0.7598], ["O", 0.6936, 0.7899, 0.5408], ["O", 0.9649, 0.4649, 0.3437], ["Si", 0.2982, 0.3538, 0.2922], ["Si", 0.1156, 0.5103, 0.36], ["La", 0.4083, 0.0547, 0.8185], ["O", 0.9052, 0.6651, 0.8862], ["O", 0.9995, 0.0835, 0.8535], ["O", 0.1016, 0.2026, 0.544], ["O", 0.7481, 0.8614, 0.4455], ["La", 0.9054, 0.8427, 0.8414], ["Si", 0.1837, 0.7436, 0.4251], ["O", 0.4628, 0.9517, 0.5915], ["Si", 0.9483, 0.7324, 0.3752], ["La", 0.1657, 0.0204, 0.4823], ["O", 0.763, 0.3584, 0.2827], ["O", 0.787, 0.4756, 0.752], ["Si", 0.4533, 0.2663, 0.7128], ["La", 0.3971, 0.1179, 0.6065], ["O", 0.7406, 0.8403, 0.6497], ["Si", 0.1279, 0.1388, 0.8157], ["O", 0.4025, 0.8457, 0.7147], ["O", 0.2967, 0.9646, 0.531], ["O", 0.118, 0.4024, 0.3978], ["O", 0.2138, 0.8481, 0.8087], ["La", 0.4581, 0.7293, 0.341], ["Si", 0.3934, 0.508, 0.717], ["La", 0.7891, 0.0976, 0.8455], ["O", 0.0099, 0.7326, 0.3238], ["O", 0.3265, 0.3897, 0.4187], ["O", 0.2376, 0.9993, 0.231], ["Si", 0.5662, 0.9337, 0.7238], ["O", 0.7689, 0.7036, 0.7198], ["O", 0.4383, 0.5021, 0.3058], ["O", 0.6507, 0.5009, 0.2598], ["O", 0.7275, 0.8688, 0.8444], ["O", 0.5773, 0.4469, 0.4435], ["O", 0.9039, 0.5924, 0.2297], ["O", 0.5586, 0.2946, 0.8601], ["O", 0.3391, 0.3059, 0.5945], ["O", 0.3624, 0.827, 0.2908], ["O", 0.0498, 0.5751, 0.8173], ["La", 0.0875, 0.0025, 0.6854], ["Si", 0.178, 0.2939, 0.3947], ["La", 0.5283, 0.55, 0.5809], ["O", 0.4656, 0.713, 0.6039], ["O", 0.8194, 0.5875, 0.3948], ["H", 0.2346, 0.0258, 0.1976], ["H", 0.4173, 0.9234, 0.2864], ["H", 0.2872, 0.0833, 0.2489], ["H", 0.6658, 0.2685, 0.2009], ["H", 0.5539, 0.2786, 0.8946], ["H", 0.7473, 0.2408, 0.9274], ["H", 0.5087, 0.9565, 0.9047], ["H", 0.973, 0.6836, 0.9106]]}, "structure_after_r2scan": {"lattice_angstrom": [[11.424, 0.0, 0.0], [-5.712, 9.894, 0.0], [0.0, 0.0, 27.602]], "sites_fractional": [["W", 0.2371, 0.7302, 0.0487], ["Se", 0.9052, 0.401, 0.9882], ["Se", 0.9041, 0.3979, 0.1093], ["W", 0.4011, 0.0624, 0.0478], ["Se", 0.0705, 0.7306, 0.9888], ["Se", 0.0706, 0.7316, 0.1093], ["W", 0.2371, 0.232, 0.048], ["Se", 0.9038, 0.8976, 0.9873], ["Se", 0.9028, 0.8974, 0.1086], ["W", 0.4031, 0.5642, 0.0478], ["Se", 0.0704, 0.2322, 0.9875], ["Se", 0.0704, 0.2318, 0.1087], ["W", 0.5701, 0.8974, 0.0483], ["Se", 0.2368, 0.5646, 0.9873], ["Se", 0.2375, 0.5639, 0.109], ["W", 0.5693, 0.3991, 0.0485], ["Se", 0.2355, 0.0644, 0.9873], ["Se", 0.2365, 0.065, 0.1085], ["W", 0.7365, 0.7309, 0.0479], ["Se", 0.4033, 0.3982, 0.9871], ["Se", 0.403, 0.3985, 0.109], ["W", 0.9043, 0.0646, 0.0481], ["Se", 0.5696, 0.7311, 0.9872], ["Se", 0.5699, 0.7306, 0.1085], ["W", 0.7383, 0.232, 0.048], ["Se", 0.4027, 0.8963, 0.988], ["Se", 0.4035, 0.8977, 0.1089], ["W", 0.9026, 0.5646, 0.0491], ["Se", 0.5684, 0.2314, 0.9883], ["Se", 0.5677, 0.2289, 0.1071], ["W", 0.07, 0.898, 0.0483], ["Se", 0.7362, 0.5636, 0.9879], ["Se", 0.7356, 0.5653, 0.1092], ["W", 0.0708, 0.399, 0.0483], ["Se", 0.7371, 0.0632, 0.9881], ["Se", 0.7376, 0.0651, 0.1086], ["O", 0.1973, 0.6567, 0.377], ["O", 0.1651, 0.075, 0.5723], ["Si", 0.2256, 0.7659, 0.6995], ["La", 0.822, 0.1153, 0.4181], ["Si", 0.291, 0.6697, 0.6027], ["Si", 0.8803, 0.3193, 0.3088], ["Si", 0.7584, 0.5925, 0.7638], ["Si", 0.4286, 0.3823, 0.4707], ["O", 0.1641, 0.6351, 0.47], ["O", 0.4103, 0.283, 0.2834], ["O", 0.0721, 0.1785, 0.6369], ["Si", 0.6857, 0.4109, 0.6276], ["La", 0.4065, 0.3738, 0.8202], ["O", 0.16, 0.8543, 0.6856], ["Si", 0.7461, 0.8047, 0.3945], ["O", 0.4589, 0.7486, 0.4189], ["La", 0.4824, 0.7158, 0.8294], ["O", 0.9322, 0.2903, 0.7095], ["O", 0.423, 0.5328, 0.8682], ["Si", 0.7758, 0.4603, 0.2425], ["O", 0.4002, 0.3628, 0.7235], ["O", 0.4914, 0.9338, 0.8649], ["O", 0.638, 0.6417, 0.3884], ["O", 0.7587, 0.2382, 0.8956], ["O", 0.0757, 0.7788, 0.4211], ["Si", 0.1448, 0.4384, 0.2586], ["O", 0.8516, 0.1905, 0.5809], ["Si", 0.9275, 0.1902, 0.5322], ["O", 0.9252, 0.6927, 0.7748], ["La", 0.0133, 0.364, 0.6363], ["O", 0.6864, 0.5843, 0.8154], ["Si", 0.1703, 0.2129, 0.5902], ["O", 0.1617, 0.2776, 0.7999], ["O", 0.818, 0.1921, 0.3428], ["O", 0.3726, 0.5415, 0.7687], ["Si", 0.6629, 0.5148, 0.4007], ["O", 0.3636, 0.2361, 0.4946], ["O", 0.1993, 0.5181, 0.5812], ["Si", 0.0639, 0.686, 0.7898], ["O", 0.808, 0.3892, 0.6461], ["O", 0.9379, 0.8614, 0.503], ["O", 0.8463, 0.0325, 0.5141], ["Si", 0.5463, 0.4239, 0.3034], ["O", 0.5905, 0.0172, 0.7741], ["O", 0.6177, 0.3496, 0.5754], ["O", 0.1292, 0.6545, 0.7411], ["Si", 0.8047, 0.8709, 0.5049], ["O", 0.2121, 0.269, 0.3395], ["O", 0.6994, 0.8816, 0.3581], ["Si", 0.3769, 0.8982, 0.5425], ["O", 0.8358, 0.2771, 0.8006], ["O", 0.557, 0.2987, 0.6659], ["O", 0.2401, 0.121, 0.8327], ["O", 0.6121, 0.0137, 0.6788], ["La", 0.7156, 0.2452, 0.7204], ["O", 0.7042, 0.3707, 0.1935], ["O", 0.2324, 0.3611, 0.2485], ["O", 0.9441, 0.2823, 0.4858], ["O", 0.1647, 0.5594, 0.226], ["O", 0.583, 0.8056, 0.7351], ["La", 0.7892, 0.4239, 0.8454], ["La", 0.0763, 0.4066, 0.7689], ["Si", 0.633, 0.727, 0.6963], ["O", 0.2985, 0.1365, 0.6697], ["O", 0.084, 0.1516, 0.4239], ["O", 0.3325, 0.8801, 0.428], ["Si", 0.4726, 0.881, 0.4458], ["La", 0.6596, 0.9491, 0.5979], ["O", 0.4582, 0.8549, 0.5045], ["O", 0.258, 0.765, 0.5686], ["O", 0.2334, 0.6732, 0.6567], ["O", 0.0498, 0.0191, 0.7627], ["La", 0.1245, 0.7232, 0.264], ["La", 0.1983, 0.4723, 0.4973], ["O", 0.597, 0.4082, 0.3558], ["O", 0.2136, 0.5092, 0.3132], ["O", 0.2142, 0.4348, 0.6941], ["O", 0.6039, 0.0216, 0.4335], ["O", 0.6953, 0.5548, 0.6325], ["O", 0.897, 0.8315, 0.3844], ["O", 0.9896, 0.3219, 0.2691], ["O", 0.4219, 0.4937, 0.505], ["O", 0.4895, 0.5922, 0.6802], ["O", 0.459, 0.181, 0.7484], ["O", 0.6905, 0.786, 0.5441], ["O", 0.974, 0.4559, 0.3422], ["Si", 0.3108, 0.3474, 0.2948], ["Si", 0.1233, 0.5012, 0.3606], ["La", 0.3746, 0.0232, 0.8105], ["O", 0.8955, 0.6495, 0.8878], ["O", 0.9749, 0.0598, 0.8471], ["O", 0.0908, 0.2484, 0.5456], ["O", 0.7459, 0.8596, 0.4489], ["La", 0.8819, 0.8209, 0.8426], ["Si", 0.1924, 0.7367, 0.4268], ["O", 0.4864, 0.998, 0.5822], ["Si", 0.9519, 0.7249, 0.3813], ["La", 0.1516, 0.0174, 0.4842], ["O", 0.7736, 0.3492, 0.2806], ["O", 0.7363, 0.4454, 0.7542], ["Si", 0.4241, 0.2424, 0.7015], ["La", 0.4104, 0.1652, 0.5816], ["O", 0.7137, 0.823, 0.6525], ["Si", 0.1056, 0.1182, 0.8102], ["O", 0.3748, 0.8522, 0.7269], ["O", 0.3115, 0.98, 0.5193], ["O", 0.1289, 0.3956, 0.399], ["O", 0.1648, 0.8264, 0.8148], ["La", 0.4709, 0.7259, 0.341], ["Si", 0.3618, 0.4835, 0.714], ["La", 0.7601, 0.0772, 0.8419], ["O", 0.0087, 0.7247, 0.3289], ["O", 0.3338, 0.3736, 0.4228], ["O", 0.2416, 0.9811, 0.2353], ["Si", 0.542, 0.9236, 0.7257], ["O", 0.7257, 0.6822, 0.7271], ["O", 0.4491, 0.4962, 0.3092], ["O", 0.6651, 0.4991, 0.2653], ["O", 0.7039, 0.849, 0.8458], ["O", 0.5832, 0.4403, 0.4493], ["O", 0.9154, 0.5903, 0.2312], ["O", 0.5318, 0.2597, 0.8528], ["O", 0.3254, 0.3328, 0.5952], ["O", 0.3703, 0.8224, 0.2922], ["O", 0.023, 0.5517, 0.821], ["La", 0.0692, 0.9921, 0.6801], ["Si", 0.1879, 0.2862, 0.3969], ["La", 0.5374, 0.5676, 0.5845], ["O", 0.45, 0.7209, 0.6016], ["O", 0.8254, 0.5789, 0.4009], ["H", 0.2373, 0.0136, 0.2032], ["H", 0.4226, 0.9188, 0.2875], ["H", 0.2904, 0.0621, 0.2548], ["H", 0.6559, 0.2752, 0.1998], ["H", 0.5234, 0.2385, 0.887], ["H", 0.7018, 0.2118, 0.9239], ["H", 0.4688, 0.9268, 0.899], ["H", 0.9847, 0.6711, 0.8984]]}, "definitions": "The barrier for holes is the channel's valence edge less the insulator's, and that for electrons is the insulator's conduction edge less the channel's. By our own rule, the glass's valence edge passes over one filled level for every 20 anions, which in oxides usually puts it 0.2 to 0.7 eV under the highest, and with nitrogen can put it further. Its conduction edge passes over up to as many empty levels that are spread over fewer than ten atoms.", "run_times": ["r²SCAN and HSE06 on the channel in our DFT code, 2 runs (3 to 12 atoms): 24 to 45 s each on 16 vCPUs (AMD EPYC, Intel Xeon).", "melt, quench and vibrations of the glass with PET-MAD, 6 runs (112 atoms): 1,949 to 2,708 s each on 4 vCPUs (AMD EPYC).", "r²SCAN relaxation of the glass in our DFT code, 6 runs (112 atoms): 209 to 543 s each on 16 vCPUs (AMD EPYC).", "levels of the glass in our DFT code, once with HSE06 and twice with dielectric-dependent PBE0, 6 runs (112 atoms): 307 to 638 s each on 16 vCPUs (AMD EPYC).", "melt and quench of the film with PET-MAD, 16 runs (138 atoms): 1,611 to 3,012 s each on 4 vCPUs (AMD EPYC).", "relaxation of the sheet on the film with PET-MAD and D3, 16 runs (174 atoms): 402 to 832 s each on 4 vCPUs (AMD EPYC).", "r²SCAN+rVV10 relaxation of the stack in our DFT code, 16 runs (174 atoms): 75 to 143 s each on 16 vCPUs (AMD EPYC, Intel Xeon)."]}